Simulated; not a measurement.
{"formula": "KAsF6", "space_group": "R-3", "property": "electric field gradients and quadrupole couplings", "method": {"name": "r²SCAN", "program": "dft", "known_error": "In our tests on 74 crystals, 83 quadrupole couplings of various elements lay typically 10% from the measured ones, and within 25% four times in five, though small ones can be far off."}, "notes": ["The gradients are for atoms at rest. Vzz is the tensor's principal value of largest size. A coupling is the size of eQVzz/h, for the isotope's tabulated quadrupole moment Q (Stone, IAEA, INDC(NDS)-0833, 2021).", "The remaining notes are on the crystal's structure and ground state.", "The gap of a halide in r²SCAN is typically 25 to 35% too narrow, by our tests."], "values": {"sites": {"K": {"Vzz_1e21_V_per_m2": 0.47, "asymmetry": 0.0, "isotope": "39K", "quadrupole_coupling_size_MHz": 0.691, "highest_NQR_line_MHz": 0.345}, "As": {"Vzz_1e21_V_per_m2": -0.45, "asymmetry": 0.0, "Vzz_axis": "along c", "isotope": "75As", "quadrupole_coupling_size_MHz": 3.36, "highest_NQR_line_MHz": 1.68}, "F": {"Vzz_1e21_V_per_m2": 19.6, "asymmetry": 0.08}}}, "structure": {"cell": {"a": 7.303, "c": 7.17}, "sites": [["K", "3a", 0, 0, 0], ["As", "3b", 0, 0, 0.5], ["F", "18f", 0.0682, 0.2181, 0.6421]], "relaxed_in": "r²SCAN", "starting_structure": "a measured one from the Crystallography Open Database"}, "measured": ["The measured quadrupole coupling of its As atoms is 2.87 MHz, for ⁷⁵As, at 293 K, by nuclear magnetic resonance, on a powder (Faucher, thesis, 2016)."], "ground_state": {"method": "r²SCAN", "program": "dft", "energy_above_hull_meV_per_atom": 0, "magnetic_order": "none"}, "notes_on_the_results": {"notes": ["By Löwdin's projections, As's p orbital along the axis of Vzz holds 0.57 electrons, and the two across it 0.56 each on average. These counts move charge from anions to cations, so they compare only between sites with like neighbours, and to about 0.03 electron. In our tests an imbalance of under 0.2 electron followed the gradient poorly."]}, "run_times": {"this_property": ["r²SCAN single point with electric field gradients (8 atoms, 325 k-points): 6 s on 4 vCPUs (AMD EPYC).", "r²SCAN single point (8 atoms, 325 k-points): 7 s on 4 vCPUs (AMD EPYC).", "Together these used 52 vCPU-seconds."]}}